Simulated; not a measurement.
{"formula": "NiPdGa", "space_group": "P4/nmm", "property": "optical response and colour of a metal", "method": {"name": "r²SCAN", "program": "dft", "known_error": "In our tests on 21 metals, its reflectance near 633 nm missed the measured one by 4 percentage points in the median, but by 19 to 28 in copper, TiN and AuAl₂, and in an earlier test by 38 in VN."}, "notes": ["The spectrum is that of independent particles, without local fields or spin–orbit coupling. The free electrons' damping isn't calculated, but taken as 0.1 eV. The transitions between bands are smeared by 0.1 eV, and their lifetimes, which would smooth peaks and dips, are left out.", "A reflectance is a flat surface's at normal incidence, and the colour is that of its mirror reflection in daylight. They and ε are means over polarisations. The film is free-standing and has that mean ε, and the sunlight is AM1.5G. The sphere is far smaller than the wavelength, and a value for a range is a mean over photon energy.", "The lowest plasmon is taken as the first energy at which ε₁ rises through zero with an ε₂ under 2, or under 5 if that zero is sharp. The strongest peak of energy loss can lie far higher. Over 8 eV ε₁ often grazes zero, so the plasmon can be many eV wide, and another zero could have counted. Its energy hasn't been tested against measurement."], "values": {"unscreened_plasma_energy_of_free_electrons_eV": 5.32, "least_unscreened_plasma_energy_over_polarisations_eV": 5.01, "polarisation_of_plasmon_and_onset": "none, as they are those of the mean ε", "lowest_plasmon_eV": 16.89, "interband_onset_eV": null, "reflectance_percent": {"450 nm": 48, "550 nm": 49, "633 nm": 55, "650 nm": 56}, "permittivity_at_633_nm": {"ε1": -2.7, "ε2": 18}, "interband_ε2": {"0.5 eV": 43, "0.75 eV": 32, "1 eV": 19, "1.25 eV": 14, "1.5 eV": 13, "2 eV": 17, "3 eV": 12, "5 eV": 8.6}, "plasmonic_quality_−ε1/ε2_at_633_nm": 0.15, "colour_CIELAB": {"L*": 76, "a*": 3, "b*": 2, "C*": 3}, "sunlight_absorbed_by_an_opaque_piece_percent": 43, "daylight_through_a_10_nm_film_percent": 29, "width_of_hyperbolic_range_eV": 0.0, "absorption_of_a_small_sphere_in_water_um2_per_um3": {"400 to 700 nm": 18, "700 to 1350 nm": 7.3}, "mean_interband_ε2_from_800_to_2500_nm": 23}, "structure": {"origin_choice": 2, "cell": {"a": 3.537, "c": 6.408}, "sites": [["Ni", "2a", 0.75, 0.25, 0], ["Pd", "2c", 0.25, 0.25, 0.3556], ["Ga", "2c", 0.25, 0.25, 0.7471]], "relaxed_in": "r²SCAN", "starting_structure": "a calculated one from the Alexandria database"}, "ground_state": {"method": "r²SCAN", "program": "dft", "energy_above_hull_meV_per_atom": 44, "magnetic_order": "none"}, "notes_on_the_results": {"notes": ["The free electrons' plasma energy is 5.32 eV (5.5 across c and 5.0 along c). The mean ε₁ first rises through zero at 1.47 eV, but with an ε₂ of 14 that is too damped to count as a plasmon. The lowest zero that is sharp, or has little loss, is the plasmon at 16.89 eV.", "Up to 8 eV, the mean ε₂ of the transitions between bands has a local peak of 23 at 1.8 eV. It is already over 1 at 0.3 eV, the lowest energy that is looked at, so no onset is given. A clear window, in which it stays under 1 just above the plasmon, is looked for only where the plasmon lies under 5 eV.", "At 633 nm, depending on the polarisation, it reflects 52% across c and 61% along c, a contrast of 10 points by the unrounded values.", "Between 0.5 and 5 eV, a small sphere of it in water absorbs with its most prominent peak at 1.44 eV, where its cross-section for each volume is 11 μm² per μm³ and ε is −1.9 + 13i for the polarisation that absorbs most. By 5 eV that cross-section has risen further, to 59. The sphere's plasmon needs ε₁ near −3.5 and a small ε₂.", "From 3.97 eV to 4.81 eV, ε₁ is negative for one polarisation and positive for another, and that is the widest of several such stretches. But to count as hyperbolic it has to be larger in size than ε₂ in both, and no such range is 0.05 eV wide. Within that stretch it comes nearest at 4.70 eV, where ε is −0.78 + 10i across c and 0.80 + 9.6i along c."]}, "run_times": {"this_property": ["r²SCAN single point with independent-particle optics (6 atoms, 720 k-points, 180-point k-mesh for the optics, 96 bands, k·p interpolation between the k-points): 48 s on 4 vCPUs (AMD EPYC)."]}}